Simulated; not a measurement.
{"material": "amorphous SiO₂/largely crystalline HfO₂ with an oxide layer of 75% Li and 25% Y", "family": "dipole layers between amorphous silica and largely crystalline hafnia", "design": {"dopant": "Y", "codopant": "Li", "share": 75}, "added_cations_1e14_per_cm2": {"Li": 5.44, "Y": 1.81}, "method": "Learned potentials made this structure. NEP89 quenched the two films, and PET-MAD relaxed them, and then, with every mass set to 25 u, melted the middle of the stack at 5000 K, held it at 3200 K for 4.5 ps, cooled it to 1400 K in 9 ps and then to 100 K, and relaxed it. r²SCAN at 500 eV (PAW, Γ point, dipole correction) then relaxed it for up to 12 steps, towards 0.12 eV/Å. Atoms tagged 0 stayed where the potentials put them, and those tagged 2 moved as one body. The undoped stacks' and crystalline oxides' values were calculated beforehand in the DFT code, with the same PAW files. A threshold shift is the vacuum step of a blank, which is the same stack with a layer of HfO₂, less this stack's.", "check_against_measurements": "This method missed its check: for six elements, differences between mean shifts were 0.32 V off, where 0.25 was allowed and predicting no change gives 0.44. That supports a large change's direction, and not its size. The other quantities are unchecked. No measured shift was compared for Li. Measured with Y alone, in other stacks: −0.14 V for 0.1 nm of its oxide, and −0.22 V for 0.7 nm (Zheng et al., IEEE Transactions on Electron Devices, 2022).", "limits": "There is no silicon channel, gate metal or fixed charge, and the layer was put at the interface by hand. The potentials have no explicit long-range electrostatics. PET-MAD's energies favour large dipoles more than r²SCAN's do, so it probably exaggerates differences between layers. The slab's free faces can set its gap. The melt's height is fixed by an assumed volume for each oxide, which the added thickness mostly repeats.", "note": "This is one small glass. Its step scatters from glass to glass by 0.6 to 1.2 V, depending on the layer, so only the mean of many is a prediction. A state's shares are as the DFT code divides it among the atoms, and another division would give other shares.", "zero_of_the_shifts": "The blank only adds HfO₂ to HfO₂, which should shift nothing, yet its vacuum step lies 0.26 ± 0.05 V from that of the stack with no layer, for an unknown cause. So the zero of these shifts is unsure by about that much, and those from the blank were mostly more negative than the measured ones.", "threshold_shift_of_all_cells_V": {"mean": -0.751, "standard_error": 0.082, "cells": 127, "mean_from_the_stack_with_no_layer": -0.49}, "r2SCAN": {"vacuum_step_hafnia_less_silica_eV": -0.278, "slab_gap_eV": 3.894, "highest_filled_state_shares": {"Si": 0.0, "O": 0.95, "Hf": 0.05, "Li": 0.0, "Y": 0.0}, "lowest_empty_state_shares": {"Si": 0.09, "O": 0.53, "Hf": 0.34, "Li": 0.03, "Y": 0.01}, "threshold_shift_V": -1.639, "largest_force_left_eV_per_angstrom": 0.114, "dopants": {"Li": {"effective_coordination_number": 3.63, "oxygen_bond_angstrom": 2.022, "share_of_its_oxygens_on_Si": 0.38, "share_of_its_oxygens_on_Hf": 0.76}, "Y": {"effective_coordination_number": 6.0, "oxygen_bond_angstrom": 2.317, "share_of_its_oxygens_on_Si": 0.36, "share_of_its_oxygens_on_Hf": 0.71}}, "Si_O_Si_bridges": 43, "oxygens_on_one_Si": 10, "O_O_bonds": 0}, "structure_from_the_learned_potentials": {"cell_angstrom": [10.5, 10.5, 28.0], "elements": "Si Si O O Si O Si O O O O O Si O O O Si O O O O Si O O Si O O O O O Si O O O O O O Si O O Si O O O Si O O O O O O Si O Si O O O Si O Si Si O Si Si Si Si Si O Si O Si O O O O Hf O Hf O O Hf O O Hf Hf Hf O Hf Hf O Hf O O O O O O O O Hf Hf O O O Hf Hf O Hf O O O O O Hf O O Hf Hf O O O Hf O O O O O Hf O O O Hf Hf O O O O Hf Hf Hf O O O O Li O Li O Li Y Li O Li O Li O Y O", "tags": "11101100101010010100111100111001100011101110011100100000011110100000011022212222111112112111122221212221221222112112221111211121112221221121212111111111111111", "positions_angstrom": [[9.172, 8.708, 11.213], [10.412, 4.944, 11.364], [9.518, 7.618, 10.072], [8.092, 8.083, 7.823], [0.19, 2.767, 9.131], [8.902, 8.161, 12.693], [3.524, 4.917, 7.849], [3.116, 3.634, 6.904], [2.772, 8.229, 10.295], [4.098, 6.416, 5.357], [4.205, 3.1, 11.409], [0.769, 2.7, 5.928], [2.418, 7.022, 11.429], [2.774, 8.664, 6.327], [2.64, 6.227, 7.49], [7.62, 1.817, 9.844], [5.498, 5.743, 5.989], [0.259, 4.104, 10.021], [1.29, 6.825, 5.401], [4.812, 10.078, 5.921], [5.26, 9.035, 10.062], [4.434, 4.604, 10.726], [8.738, 5.267, 11.329], [3.562, 0.358, 10.884], [6.309, 0.128, 6.115], [5.06, 5.32, 7.496], [6.092, 8.727, 12.614], [6.046, 4.724, 10.411], [3.5, 4.558, 9.406], [6.863, 2.955, 7.558], [2.055, 2.389, 6.884], [5.123, 1.863, 9.312], [2.485, 7.737, 12.855], [10.346, 6.828, 7.742], [1.585, 2.335, 8.442], [8.13, 5.674, 8.836], [8.818, 1.107, 12.115], [7.456, 1.722, 11.461], [5.949, 1.04, 11.716], [6.619, 6.899, 5.933], [10.327, 0.795, 11.499], [10.349, 1.516, 10.072], [6.844, 7.067, 10.716], [3.594, 10.123, 8.356], [2.75, 7.057, 6.096], [0.946, 1.242, 12.565], [6.067, 5.606, 13.442], [7.802, 9.47, 10.712], [6.418, 1.572, 5.356], [9.166, 7.465, 5.501], [7.276, 3.105, 12.241], [3.431, 10.082, 6.75], [10.021, 4.987, 5.991], [7.791, 7.989, 6.216], [2.642, 0.963, 6.386], [6.151, 4.342, 5.382], [6.517, 0.387, 7.7], [3.328, 9.183, 15.458], [10.45, 9.703, 11.251], [3.729, 9.505, 9.861], [4.654, 1.621, 10.839], [9.66, 3.036, 7.911], [7.432, 5.612, 10.342], [9.029, 7.041, 8.663], [10.364, 6.546, 6.131], [6.956, 3.012, 5.925], [6.589, 1.735, 8.586], [8.534, 3.008, 5.529], [9.867, 3.431, 6.336], [1.015, 6.196, 11.252], [6.462, 8.602, 11.05], [7.341, 9.453, 5.663], [5.986, 7.403, 22.638], [8.379, 9.152, 20.631], [3.179, 0.402, 22.585], [5.518, 3.486, 17.18], [5.657, 2.153, 20.827], [9.796, 0.399, 21.116], [5.986, 0.403, 22.638], [3.129, 9.153, 20.628], [10.442, 7.351, 17.157], [9.514, 1.914, 17.226], [4.066, 2.129, 16.9], [2.993, 2.12, 18.538], [7.286, 4.202, 13.821], [7.13, 9.152, 22.215], [1.078, 2.85, 15.671], [0.143, 2.512, 14.037], [4.544, 7.402, 21.111], [1.676, 3.616, 18.371], [3.009, 9.267, 18.575], [6.754, 1.68, 17.329], [3.631, 7.555, 15.462], [5.657, 5.652, 20.826], [3.128, 2.154, 20.629], [0.737, 0.399, 22.641], [3.128, 5.656, 20.629], [4.286, 3.777, 18.942], [8.427, 3.903, 22.59], [8.15, 5.639, 18.565], [1.882, 5.65, 22.216], [5.986, 3.904, 22.64], [0.407, 9.151, 20.828], [6.948, 4.116, 18.367], [7.131, 5.652, 22.216], [1.882, 2.15, 22.216], [9.583, 7.21, 18.972], [7.131, 2.151, 22.216], [0.736, 3.9, 22.644], [3.177, 3.902, 22.584], [6.424, 7.725, 15.238], [9.865, 0.794, 14.904], [8.378, 2.153, 20.632], [8.023, 8.624, 14.461], [1.689, 7.884, 18.106], [3.178, 7.403, 22.587], [9.794, 7.4, 21.116], [4.545, 3.903, 21.112], [3.959, 9.838, 14.136], [7.329, 10.477, 14.807], [6.412, 3.16, 15.228], [0.082, 3.953, 17.193], [0.406, 5.65, 20.829], [1.173, 5.69, 16.89], [7.02, 7.277, 18.014], [4.261, 7.535, 18.81], [0.406, 2.151, 20.831], [0.304, 0.323, 16.672], [9.19, 5.551, 16.852], [1.762, 0.457, 18.135], [0.738, 7.4, 22.641], [1.883, 9.149, 22.215], [9.794, 3.9, 21.117], [9.682, 7.959, 15.311], [8.427, 7.403, 22.591], [8.428, 0.401, 22.589], [4.249, 0.424, 19.064], [5.352, 7.361, 16.98], [4.546, 0.404, 21.113], [7.981, 1.648, 15.789], [5.656, 9.153, 20.825], [9.758, 9.447, 17.476], [8.378, 5.654, 20.631], [9.587, 4.07, 18.991], [5.671, 10.392, 13.607], [8.918, 3.296, 14.779], [8.335, 8.716, 18.721], [3.765, 5.932, 11.511], [2.619, 10.374, 12.816], [2.858, 5.626, 18.312], [0.874, 8.141, 14.186], [0.125, 4.104, 12.71], [5.198, 0.593, 17.375], [1.746, 9.558, 15.618], [8.082, 2.517, 18.726], [4.78, 5.46, 16.875], [4.716, 7.268, 13.579], [4.227, 9.443, 16.859]]}, "structure_after_r2SCAN": {"cell_angstrom": [10.5, 10.5, 28.0], "elements": "Si Si O O Si O Si O O O O O Si O O O Si O O O O Si O O Si O O O O O Si O O O O O O Si O O Si O O O Si O O O O O O Si O Si O O O Si O Si Si O Si Si Si Si Si O Si O Si O O O O Hf O Hf O O Hf O O Hf Hf Hf O Hf Hf O Hf O O O O O O O O Hf Hf O O O Hf Hf O Hf O O O O O Hf O O Hf Hf O O O Hf O O O O O Hf O O O Hf Hf O O O O Hf Hf Hf O O O O Li O Li O Li Y Li O Li O Li O Y O", "tags": "11101100101010010100111100111001100011101110011100100000011110100000011022212222111112112111122221212221221222112112221111211121112221221121212111111111111111", "positions_angstrom": [[9.196, 8.746, 11.162], [10.424, 4.99, 11.321], [9.54, 7.633, 10.048], [8.092, 8.083, 7.823], [0.198, 2.804, 9.127], [8.927, 8.206, 12.636], [3.524, 4.917, 7.849], [3.116, 3.634, 6.904], [2.785, 8.249, 10.264], [4.098, 6.416, 5.357], [4.2, 3.118, 11.403], [0.769, 2.7, 5.928], [2.42, 7.052, 11.405], [2.774, 8.664, 6.327], [2.64, 6.227, 7.49], [7.628, 1.822, 9.825], [5.498, 5.743, 5.989], [0.26, 4.174, 9.958], [1.29, 6.825, 5.401], [4.812, 10.078, 5.921], [5.271, 9.072, 10.058], [4.43, 4.622, 10.72], [8.742, 5.3, 11.317], [3.566, 0.384, 10.87], [6.309, 0.128, 6.115], [5.06, 5.32, 7.496], [6.161, 8.776, 12.592], [6.034, 4.751, 10.395], [3.496, 4.561, 9.4], [6.863, 2.955, 7.558], [2.055, 2.389, 6.884], [5.124, 1.879, 9.304], [2.481, 7.783, 12.815], [10.346, 6.828, 7.742], [1.585, 2.335, 8.442], [8.13, 5.674, 8.836], [8.816, 1.106, 12.096], [7.464, 1.745, 11.444], [5.956, 1.068, 11.697], [6.619, 6.899, 5.933], [10.334, 0.822, 11.488], [10.342, 1.584, 10.084], [6.844, 7.099, 10.674], [3.594, 10.123, 8.356], [2.75, 7.057, 6.096], [0.968, 1.255, 12.536], [6.158, 5.705, 13.326], [7.826, 9.493, 10.637], [6.418, 1.572, 5.356], [9.166, 7.465, 5.501], [7.297, 3.138, 12.201], [3.431, 10.082, 6.75], [10.021, 4.987, 5.991], [7.791, 7.989, 6.216], [2.642, 0.963, 6.386], [6.151, 4.342, 5.382], [6.517, 0.387, 7.7], [3.301, 9.228, 15.368], [10.469, 9.744, 11.176], [3.738, 9.526, 9.864], [4.656, 1.643, 10.834], [9.66, 3.036, 7.911], [7.425, 5.634, 10.34], [9.029, 7.041, 8.663], [10.364, 6.546, 6.131], [6.956, 3.012, 5.925], [6.589, 1.735, 8.586], [8.534, 3.008, 5.529], [9.867, 3.431, 6.336], [1.02, 6.238, 11.212], [6.493, 8.637, 11.02], [7.341, 9.453, 5.663], [5.942, 7.484, 22.53], [8.334, 9.233, 20.522], [3.134, 0.483, 22.477], [5.474, 3.572, 17.066], [5.613, 2.234, 20.719], [9.751, 0.48, 21.008], [5.942, 0.484, 22.53], [3.085, 9.234, 20.52], [10.403, 7.416, 17.054], [9.497, 1.984, 17.129], [4.033, 2.205, 16.78], [2.962, 2.194, 18.427], [7.335, 4.284, 13.758], [7.086, 9.233, 22.107], [1.101, 2.901, 15.599], [0.164, 2.565, 13.99], [4.5, 7.483, 21.003], [1.643, 3.689, 18.261], [2.968, 9.345, 18.482], [6.716, 1.75, 17.223], [3.598, 7.604, 15.38], [5.613, 5.733, 20.718], [3.084, 2.234, 20.521], [0.692, 0.48, 22.533], [3.084, 5.736, 20.521], [4.257, 3.85, 18.818], [8.382, 3.984, 22.482], [8.112, 5.716, 18.466], [1.838, 5.73, 22.108], [5.942, 3.984, 22.532], [0.363, 9.232, 20.72], [6.92, 4.192, 18.234], [7.087, 5.732, 22.108], [1.837, 2.231, 22.108], [9.54, 7.296, 18.861], [7.087, 2.232, 22.108], [0.692, 3.981, 22.536], [3.133, 3.983, 22.476], [6.393, 7.808, 15.172], [9.852, 0.864, 14.81], [8.334, 2.234, 20.524], [7.978, 8.697, 14.373], [1.646, 7.974, 17.989], [3.134, 7.484, 22.479], [9.75, 7.481, 21.008], [4.501, 3.984, 21.004], [3.958, 9.872, 14.052], [7.315, 10.556, 14.735], [6.416, 3.253, 15.126], [0.047, 4.033, 17.096], [0.362, 5.731, 20.721], [1.145, 5.761, 16.78], [6.975, 7.352, 17.937], [4.218, 7.61, 18.712], [0.362, 2.232, 20.723], [0.273, 0.379, 16.579], [9.153, 5.644, 16.748], [1.725, 0.535, 18.029], [0.694, 7.481, 22.533], [1.839, 9.23, 22.107], [9.75, 3.981, 21.009], [9.634, 8.02, 15.206], [8.383, 7.484, 22.483], [8.383, 0.482, 22.481], [4.207, 0.501, 18.946], [5.313, 7.436, 16.917], [4.502, 0.485, 21.005], [7.956, 1.731, 15.712], [5.612, 9.234, 20.717], [9.696, 9.524, 17.352], [8.334, 5.735, 20.523], [9.551, 4.153, 18.875], [5.666, 10.448, 13.572], [8.95, 3.388, 14.723], [8.284, 8.796, 18.615], [3.761, 5.951, 11.491], [2.588, 10.407, 12.794], [2.821, 5.69, 18.21], [0.833, 8.197, 14.107], [0.163, 4.135, 12.641], [5.154, 0.671, 17.26], [1.718, 9.615, 15.499], [8.038, 2.604, 18.629], [4.754, 5.54, 16.761], [4.734, 7.313, 13.54], [4.19, 9.508, 16.76]]}, "run_times": ["melt and quench of 2 cells with the learned potential PET-MAD, 64 runs (158 atoms): 1,985 to 5,179 s each on 4 vCPUs (AMD EPYC, Intel Xeon).", "r²SCAN relaxation, 127 runs (158 atoms): 90 to 595 s each on 16 vCPUs (AMD EPYC, Intel Xeon).", "HSE06 single point, 4 runs (158 atoms): 403 to 1,016 s each on 16 vCPUs (AMD EPYC, Intel Xeon)."]}